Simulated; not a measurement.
{"formula": "SrV2O4", "space_group": "Pmmn", "property": "relaxed structure and formation energy", "method": {"name": "r²SCAN+U (U = 1 eV on V)", "program": "dft", "known_error": "On oxides and halides with a U in our tests, it missed measured formation enthalpies by 0.03 eV per atom and volumes by 1% on average. Its competing phases and elements may have used one too. Put on one zero, their energies agreed within 0.13 meV per atom in nine of ten, but about one magnetic run in fifty ended in another state."}, "notes": ["A learned potential took the relaxation's first steps, and DFT finished it. No distortion of lower symmetry was looked for, except any that an order of spins or orbitals brings, so the crystal may be unstable against one.", "The hull is built from a list of measured and predicted phases of these elements, in the same method. Most of those were relaxed by a learned potential and then loosely by DFT, which in a few left the potential's cell as it was.", "The energies of the metals with a U, and of O₂, F₂ and Cl₂, each have a shift that is fitted to measured formation enthalpies.", "A label such as Sr1 counts that element's sites, in the structure's order.", "The formation energy is relative to fcc Sr (ferromagnetic in r²SCAN+U, unlike the real metal; the moments lower it by about 8 meV per atom), V's fitted energy and O₂'s fitted energy.", "In our tests on oxides, the gap in r²SCAN with a U missed measured ones by 0.5 eV on average, and was about as often too wide as too narrow.", "r²SCAN+U can choose the wrong magnetic order, or give one to a crystal that really has none."], "caution": "Some of these results are doubtful; see the notes after them.", "structure": {"origin_choice": 2, "cell": {"a": 5.91, "b": 11.706, "c": 5.219}, "sites": [["Sr", "2a", 0.25, 0.25, 0.1499], ["Sr", "2b", 0.25, 0.75, 0.4486], ["V", "4c", 0, 0, 0], ["V", "4e", 0.25, 0.0075, 0.5067], ["O", "4e", 0.25, 0.0929, 0.8407], ["O", "4e", 0.25, 0.5843, 0.1692], ["O", "8g", 0.0022, 0.5967, 0.6581]], "relaxed_in": "r²SCAN+U (U = 1 eV on V)", "before_relaxation": {"source": "a guess, made by putting other elements into another crystal's structure, and relaxing or resizing it with learned potentials", "space_group": "Pmmn", "origin_choice": 2, "cell": {"a": 5.936, "b": 11.694, "c": 5.165}, "sites": [["Sr", "2a", 0.25, 0.25, 0.1523], ["Sr", "2b", 0.25, 0.75, 0.4551], ["V", "4c", 0, 0, 0], ["V", "4e", 0.25, 0.0092, 0.5091], ["O", "4e", 0.25, 0.0944, 0.8376], ["O", "4e", 0.25, 0.5835, 0.1737], ["O", "8g", 0.0045, 0.5971, 0.6638]]}}, "values": {"formation_energy_eV_per_atom": -2.745, "energy_above_hull_meV_per_atom": 0, "band_gap_eV": 1.14, "gap_is_direct": true, "least_direct_gap_eV": 1.14, "density_g_per_cm3": 4.66, "volume_Å3_per_atom": 12.89, "magnetic_order": "antiferromagnetic", "kind_of_order_is_decided_in_this_method": true, "net_moment_μB_per_formula_unit": 0.0, "dimensions_of_bonding": 3, "is_polar": false, "nearest_neighbours_Å": {"V–O": 1.98, "Sr–O": 2.43}, "neighbours": {"Sr1 and Sr2": "6 O at 2.43 to 2.56 Å [distorted SrO₆ trigonal prism]", "V1 and V2": "6 O at 1.98 to 2.11 Å [VO₆ octahedron, angles 84 to 96°]", "O1 and O2": "3 V at 1.98 to 2.06 Å and 1 Sr at 2.43 to 2.45 Å", "O3": "3 V (1 at 2.01, 1 at 2.06 and 1 at 2.11 Å) and 2 Sr at 2.54 and 2.56 Å"}, "shortest_distances_of_other_pairs_Å": {"V–V": 2.95, "Sr–V": 3.03, "Sr–Sr": 3.62}, "lowest_mixture_of_other_formulas": [{"formula": "SrV10O15", "space_group": "Cmce", "share_of_atoms": 0.516, "formation_energy_eV_per_atom": -2.541, "structure_is_from": "the Materials Project"}, {"formula": "Sr16V12O39", "space_group": "P1", "share_of_atoms": 0.266, "formation_energy_eV_per_atom": -2.97, "structure_is_from": "the Materials Project"}, {"formula": "Sr3V2O6", "space_group": "R-3c", "share_of_atoms": 0.218, "formation_energy_eV_per_atom": -2.885, "structure_is_by_analogy": true}], "energy_above_that_mixture_meV_per_atom": -15}, "notes_on_the_results": {"notes": ["Another structure of this formula, one built by analogy with a form of CaV₂O₄, in space group P2_1/c, lies 11 meV per atom above the crystal.", "The relaxed crystal is itself among the listed phases, one built by analogy with a form of SrCr₂O₄.", "Occupations of the d shells' natural orbitals, out of 1 for each spin, with U = 1 eV on V: V1, majority 0.98, 0.96, 0.28, 0.22, 0.16 and minority 0.24, 0.20, 0.11, 0.09, 0.08; V2, majority 0.98, 0.95, 0.26, 0.25, 0.17 and minority 0.23, 0.22, 0.11, 0.09, 0.08.", "The electrons with a U may settle in several states, and this is the lowest that a search found in this cell.", "The band gap is direct, at Γ. The valence bands are as high at the zone-boundary point k = (0, 0.5, 0), to within 0.01 eV. Here k is in the reciprocal axes of the conventional cell."]}, "run_times": {"relaxation_and_ground_state": ["The learned potential PET-OMat, first guess at the structure, which DFT may not use (28 atoms): 9 s on 4 vCPUs (Intel Xeon).", "r²SCAN+U single point, 26 runs (28 atoms): from 13 s (24 k-points, light settings) to 63 s (24 k-points, spin-polarised, light settings) on 4 vCPUs (AMD EPYC), summing to 16 min.", "r²SCAN+U single point, 25 runs (spin-polarised): from 9 s (28 atoms, 24 k-points, light settings) to 29 s (28 atoms, 120 k-points) on 16 vCPUs, summing to 7.8 min.", "r²SCAN+U search for the lowest filling of the orbitals, 2 runs (28 atoms, 8 k-points, spin-polarised, light settings): 19 s to 9.0 min each on 4 vCPUs (AMD EPYC).", "r²SCAN+U relaxation, 3 runs (28 atoms, 24 k-points, spin-polarised): from 23 s (6 steps) to 29 s (7 steps) on 16 vCPUs, summing to 75 s.", "r²SCAN+U single point with band energies, 2 runs (28 atoms, 120 k-points, spin-polarised): 33 s (bands at 20 k-points) and 56 s (bands at 71 k-points) on 16 vCPUs (AMD EPYC).", "Together these used 4.5 vCPU-hours."]}}